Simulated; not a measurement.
{"formula": "La8PdAu2", "space_group": "C2/m", "property": "plasma frequency and Fermi velocity", "method": {"name": "r²SCAN", "program": "The DFT code and BoltzTraP2 26.3.1", "known_error": "In our tests on 28 metals, its plasma frequencies missed the measured ones by 13% in the median and were mostly too high, most of all in the magnets Fe and FeSn, at 1.7 and 2.6 times the measured."}, "notes": ["BoltzTraP2 interpolated the bands from 1332 irreducible k-points. The sums over the Fermi surface are at 300 K, without spin–orbit coupling. The plasma frequency is Drude's, unscreened. All electrons are taken to have one mean free path λ, which isn't calculated. Correlations that make electrons heavier are left out."], "values": {"plasma_frequency_eV": 2.37, "rms_fermi_velocity_1e5_m_per_s": 2.84, "resistivity_times_mean_free_path_1e-16_ohm_m2": 26.5, "lowest_plasma_frequency_eV": 2.09, "highest_plasma_frequency_eV": 2.5, "resistivity_times_mean_free_path_along_best_axis_1e-16_ohm_m2": 24.5, "resistivity_times_mean_free_path_along_worst_axis_1e-16_ohm_m2": 31.6}, "structure": {"cell": {"a": 19.3, "b": 5.26, "c": 7.068, "beta": 108.79}, "sites": [["La", "4i", 0.0894, 0, 0.4671], ["La", "4i", 0.1702, 0, 0.0103], ["La", "4i", 0.2981, 0, 0.6544], ["La", "4i", 0.4783, 0, 0.206], ["Pd", "2a", 0, 0, 0], ["Au", "4i", 0.3294, 0, 0.2558]], "relaxed_in": "r²SCAN", "starting_structure": "a calculated one from the Alexandria database"}, "ground_state": {"method": "r²SCAN", "program": "dft", "energy_above_hull_meV_per_atom": 27, "magnetic_order": "none"}, "notes_on_the_results": {"notes": ["The plasma frequency is 2.50 eV along b, 2.49 at 10° from c and 2.09 at 10° from the normal to the bc plane, with a root mean square of 2.37. On their own k-mesh, these sums have 0.82 states per eV and atom at the Fermi level.", "The resistivity times λ is 31.6 × 10⁻¹⁶ Ω m² at 12° from the normal to the bc plane and 24.5 across that direction, with a harmonic mean of 26.5."]}, "run_times": {"this_property": ["r²SCAN single point with band energies, 8 runs (11 atoms, 144 k-points): from 20 s (bands at 70 k-points) to 67 s (bands at 320 k-points) on 16 vCPUs (AMD EPYC), summing to 6.5 min.", "BoltzTraP2, band interpolation and Boltzmann transport, 4 runs (11 atoms): from 3 s (9 bands, 70 irreducible k-points) to 9 s (10 bands, 1,332 irreducible k-points) on 4 vCPUs (AMD EPYC), summing to 19 s.", "Together these used 1.8 vCPU-hours."]}}